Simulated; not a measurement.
{"formula": "Sr3Sb4", "space_group": "Fdd2", "property": "relaxed structure and formation energy", "method": {"name": "r²SCAN+rVV10", "program": "dft"}, "notes": ["A learned potential took the relaxation's first steps, and DFT finished it. No distortion of lower symmetry was looked for, except any that an order of spins or orbitals brings, so the crystal may be unstable against one.", "The values with spin–orbit coupling rest on a further run, with no atom moved. All the others leave it out.", "The hull is built from a list of measured and predicted phases of these elements, in the same method. Most of those were relaxed by a learned potential and then loosely by DFT, which in a few left the potential's cell as it was.", "A label such as Sr1 counts that element's sites, in the structure's order.", "The formation energy is relative to fcc Sr (ferromagnetic in r²SCAN+rVV10, unlike the real metal; the moments lower that metal by about 8 meV per Sr atom) and rhombohedral Sb.", "Our list of phases has no other structure of this formula, so none was compared."], "caution": "Some of these results are doubtful; see the notes after them.", "structure": {"cell": {"a": 16, "b": 19.016, "c": 6.353}, "sites": [["Sr", "8a", 0, 0, 0], ["Sr", "16b", 0.0064, 0.1663, 0.4491], ["Sb", "16b", 0.081, 0.3324, 0.4534], ["Sb", "16b", 0.091, 0.4928, 0.0069]], "relaxed_in": "r²SCAN+rVV10", "before_relaxation": {"source": "a calculated one, made by putting other elements into a structure from the Materials Project or the Crystallography Open Database and relaxing it with the learned potential PET-OMat", "space_group": "Fdd2", "cell": {"a": 16.101, "b": 19.2, "c": 6.399}, "sites": [["Sr", "8a", 0, 0, 0], ["Sr", "16b", 0.0078, 0.166, 0.4419], ["Sb", "16b", 0.0801, 0.3331, 0.4473], ["Sb", "16b", 0.0915, 0.4918, 0.0053]]}}, "values": {"formation_energy_eV_per_atom": -1.014, "energy_above_hull_meV_per_atom": 11, "cohesive_energy_eV_per_atom": 3.44, "band_gap_eV": 0.46, "gap_is_direct": false, "least_direct_gap_eV": 0.66, "density_g_per_cm3": 5.15, "volume_Å3_per_atom": 34.52, "magnetic_order": "none", "formation_energy_with_spin_orbit_eV_per_atom": -1.016, "band_gap_with_spin_orbit_eV": 0.39, "least_direct_gap_with_spin_orbit_eV": 0.6, "dimensions_of_bonding": 3, "is_polar": true, "nearest_neighbours_Å": {"Sb–Sb": 2.86, "Sr–Sb": 3.38}, "neighbours": {"Sr1": "8 Sb at 3.38 to 3.54 Å", "Sr2": "8 Sb at 3.38 to 3.58 Å", "Sb1": "1 Sb at 2.86 Å and 6 Sr at 3.38 to 3.50 Å", "Sb2": "2 Sb at 2.86 and 2.93 Å (112° apart) and 6 Sr at 3.39 to 3.58 Å"}, "lowest_mixture_of_other_formulas": [{"formula": "Sr2Sb3", "space_group": "P2_1/c", "share_of_atoms": 0.714, "formation_energy_eV_per_atom": -0.97, "structure_is_from": "the Materials Project"}, {"formula": "SrSb", "space_group": "P-62m", "share_of_atoms": 0.286, "formation_energy_eV_per_atom": -1.161, "structure_is_by_analogy": true}], "energy_above_that_mixture_meV_per_atom": 11}, "notes_on_the_results": {"notes": ["With a gap as narrow as this crystal's, r²SCAN+rVV10 can put the wrong valley lowest, as it does in Ge.", "The relaxed crystal is itself among the listed phases, one built by analogy with a form of Sr₃As₄.", "No moments survive from a start with parallel spins.", "The band gap is indirect, from a point near k = (0, 0.11, 0.41) to Γ. The least direct gap lies at Γ. Here k is in the reciprocal axes of the conventional cell.", "In r²SCAN+rVV10, a gap as narrow as this crystal's is often half the real one, or less."], "on_the_method": {"known_error": "On compounds with a large volume per atom in our tests, it missed measured formation enthalpies by 0.06 eV per atom and volumes by 1.7% on average. Its competing phases and elements may have used any of our builds. Put on one zero, their energies agreed within 0.13 meV per atom in nine of ten, but about one magnetic run in fifty ended in another state."}}, "run_times": {"relaxation_and_ground_state": ["The learned potential PET-MAD, first guess at the structure, which DFT may not use (14 atoms): 14 s on 4 vCPUs (Intel Xeon).", "r²SCAN+rVV10 single point, 3 runs (14 atoms): from 18 s (24 k-points) to 39 s (81 k-points) on 4 vCPUs (Intel Xeon), summing to 86 s.", "r²SCAN+rVV10 relaxation (14 atoms, 45 k-points, 5 steps): 16 s on 16 vCPUs (Intel Xeon).", "r²SCAN+rVV10 single point with band energies, 2 runs (14 atoms, 48 k-points): 13 s (bands at 11 k-points) and 42 s (bands at 89 k-points) on 16 vCPUs (Intel Xeon).", "r²SCAN+rVV10+SOC single point with band energies (14 atoms, 24 k-points, bands at 12 k-points): 32 s on 16 vCPUs (Intel Xeon).", "Together these used 34 vCPU-minutes."]}}